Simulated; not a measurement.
{"formula": "SrCaMg2Sn2", "space_group": "P3m1", "property": "plasma frequency and Fermi velocity", "method": {"name": "r²SCAN", "program": "The DFT code and BoltzTraP2 26.3.1", "known_error": "In our tests on 28 metals, its plasma frequencies missed the measured ones by 13% in the median and were mostly too high, most of all in the magnets Fe and FeSn, at 1.7 and 2.6 times the measured."}, "notes": ["BoltzTraP2 interpolated the bands from 348 irreducible k-points. The sums over the Fermi surface are at 300 K, without spin–orbit coupling. The plasma frequency is Drude's, unscreened. All electrons are taken to have one mean free path λ, which isn't calculated. Correlations that make electrons heavier are left out."], "caution": "Some of these results are doubtful; see the notes after them.", "structure": {"cell": {"a": 4.947, "c": 8.018}, "sites": [["Sr", "1a", 0, 0, 0], ["Ca", "1a", 0, 0, 0.4978], ["Mg", "1b", "1/3", "2/3", 0.3001], ["Mg", "1c", "2/3", "1/3", 0.7656], ["Sn", "1b", "1/3", "2/3", 0.7003], ["Sn", "1c", "2/3", "1/3", 0.2206]], "relaxed_in": "r²SCAN", "starting_structure": "a calculated one from the Open Quantum Materials Database"}, "values": {"plasma_frequency_eV": 1.14, "rms_fermi_velocity_1e5_m_per_s": 4.28, "resistivity_times_mean_free_path_1e-16_ohm_m2": 169, "lowest_plasma_frequency_eV": 1.12, "highest_plasma_frequency_eV": 1.15, "resistivity_times_mean_free_path_along_best_axis_1e-16_ohm_m2": 165, "resistivity_times_mean_free_path_along_worst_axis_1e-16_ohm_m2": 175}, "ground_state": {"method": "r²SCAN", "program": "dft", "energy_above_hull_meV_per_atom": 50, "magnetic_order": "none"}, "notes_on_the_results": {"notes": ["The plasma frequency is 1.15 eV in the ab plane and 1.12 along c, with a root mean square of 1.14. On their own k-mesh, these sums have 0.077 states per eV and atom at the Fermi level.", "The resistivity times λ is 165 × 10⁻¹⁶ Ω m² in the ab plane and 175 along c, with a harmonic mean of 169.", "In this method it has few carriers, whose number rests on a slight overlap of the bands, so these figures are only rough."]}, "run_times": {"this_property": ["r²SCAN single point with band energies, 2 runs (6 atoms, 320 k-points): 22 s (bands at 54 k-points) and 26 s (bands at 147 k-points) on 4 vCPUs (AMD EPYC).", "r²SCAN single point with band energies, 3 runs (6 atoms, 320 k-points): from 14 s (bands at 348 k-points) to 19 s (bands at 320 k-points) on 16 vCPUs (AMD EPYC), summing to 48 s.", "BoltzTraP2, band interpolation and Boltzmann transport, 3 runs (6 atoms, 4 bands): from 5 s (54 irreducible k-points) to 7 s (147 irreducible k-points) on 4 vCPUs (Intel Xeon), summing to 17 s.", "Together these used 17 vCPU-minutes."]}}